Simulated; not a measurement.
{"formula": "MgTa4Ru5", "space_group": "P4/mmm", "property": "magnetic ground state among collinear orders", "method": {"name": "r²SCAN", "program": "dft", "known_error": "On metals with no moment on V to Ni or in an f shell in our tests, it told rightly whether a magnet has a net moment or is an antiferromagnet in 4 of 7, gave moments to 7 of 18 that have no magnetic order, and made weak magnets' moments several times too large. Its competing phases and elements may have used any of our builds. Put on one zero, their energies agreed within 0.13 meV per atom in nine of ten, but about one magnetic run in fifty ended in another state."}, "notes": ["The moments are spins alone, and a site's is that within a sphere whose radius is about 0.4 of its atom's shortest bond.", "A label such as Ta2 counts that element's sites, in the structure's order.", "The values with spin–orbit coupling rest on a further run, with no atom moved and the spins started along c. All the others leave it out.", "The polarisation is averaged over about 0.1 eV.", "The magnetic orders were compared without spin–orbit coupling, which is strong on Ru, and can change which is lowest."], "caution": "Some of these results are doubtful; see the notes after them.", "structure": {"cell": {"a": 3.163, "c": 15.653}, "sites": [["Mg", "1a", 0, 0, 0], ["Ta", "2g", 0, 0, 0.1952], ["Ta", "2g", 0, 0, 0.3999], ["Ru", "1d", 0.5, 0.5, 0.5], ["Ru", "2h", 0.5, 0.5, 0.1075], ["Ru", "2h", 0.5, 0.5, 0.3008]], "relaxed_in": "r²SCAN", "starting_structure": "a calculated one from the Open Quantum Materials Database"}, "values": {"magnetic_order": "ferromagnetic", "kind_of_order_is_decided_in_this_method": false, "net_moment_μB_per_formula_unit": 1.03, "magnetisation_T": 0.077, "site_moments_μB": {"Ta2": 0.04, "Ru1": 0.48, "Ru3": 0.27}, "spin_polarisation_at_fermi_level_percent": 53, "with_spin_orbit": {"sizes_of_spin_moments_μB": {"Ru": {"from": 0.01, "to": 0.48}}, "net_spin_moment_μB_per_formula_unit": 0.9}, "without_it_on_the_same_k_points": {"sizes_of_spin_moments_μB": {"Ru": {"from": 0.01, "to": 0.49}}, "net_spin_moment_μB_per_formula_unit": 0.92}, "list_of_orders": [{"order": "parallel spins", "energy_meV_per_magnetic_atom": 0}, {"order": "spins opposed in none of the Ru1–Ru3 pairs at 3.12 Å, none of the Ru1–Ru1 pairs at 3.16 Å and all of the Ru3–Ru3 pairs at 9.42 Å", "energy_meV_per_magnetic_atom": 0.1}, {"order": "parallel spins with other moments on Ru", "energy_meV_per_magnetic_atom": 3.5}, {"order": "spins opposed in all of the Ru1–Ru3 pairs at 3.12 Å, none of the Ru1–Ru1 pairs at 3.16 Å and all of the Ru3–Ru3 pairs at 9.42 Å", "energy_meV_per_magnetic_atom": 3.5}]}, "ground_state": {"method": "r²SCAN", "program": "dft", "energy_above_hull_meV_per_atom": 55}, "notes_on_the_results": {"notes": ["By their coarse meshes of k-points, the list's energies can be several meV off.", "The magnetic order is undecided, since the lowest states are too close to rank with confidence. One of them has opposed spins and no net moment, and the values are for another. DFT often gives a metal weak moments that the real one lacks, so this one's may not be real.", "This is the lowest state found from 15 collinear starts. The list's distances and energies, per magnetic atom, are from rougher runs with fewer k-points, on the structure relaxed from parallel spins. With the two compared states relaxed and with the full k-points, the best other state lies 0.3 meV per magnetic atom higher. The list leaves out further states, from +8.3 up. The atoms that count as magnetic here are 3/5 of the Ru."]}}